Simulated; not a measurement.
{"formula": "VCo2Ni", "space_group": "R-3m", "property": "shifts of the vibrations at Γ with pressure", "method": {"name": "harmonic modes at Γ, from force constants by displacements in r²SCAN, in cells with 2% less and more volume, with the shape and atoms relaxed, in the same magnetic order", "program": "The DFT code, with our own scripts for the modes and their slopes", "known_error": "In our only test on a metal, Sb, the slope was nearly twice the measured one, while in 14 insulators without moments, half of 62 measured slopes, all under 10 cm⁻¹ per GPa, were met within 0.4."}, "notes": ["A Grüneisen parameter is −d ln ν/d ln V, and a slope is that times the frequency over the bulk modulus, both at zero pressure and 0 K.", "In our tests, two codes' Grüneisen parameters differed by up to 0.15 for lines above 170 cm⁻¹, and mostly by up to 0.4 for those from 90 to 150, and none under 90 was compared. For a line near 90 cm⁻¹ that pressure softens fast, they were −5.9 and −4.4.", "In our tests on 20 non-magnetic metals in r²SCAN, 1.5 times the k-points along each axis changed the highest line's Grüneisen parameter by 3% or less in 18, and by 10 and 14% in the other two.", "The k-points can move a metal's low modes far: in our tests a denser mesh raised one by half in one metal, and made a large imaginary one real in another.", "The remaining notes are on the crystal's structure and ground state.", "r²SCAN puts the magnetic metals Cr, Fe and Co too low in energy beside many of their compounds, so one that has been made can seem unstable, most of all where that element is among its competing phases.", "r²SCAN can give a metal moments that are too large, or that the real one lacks, and can choose the wrong order."], "caution": "Some of these results are doubtful; see the notes after them.", "structure": {"cell": {"a": 4.981, "c": 18.209}, "sites": [["V", "3a", 0, 0, 0], ["V", "6c", 0, 0, 0.2159], ["Co", "18h", 0.1628, 0.8372, 0.5559], ["Ni", "9e", 0.5, 0, 0]], "relaxed_in": "r²SCAN", "starting_structure": "a calculated one from the Materials Project"}, "values": {"highest_mode_slope_cm-1_per_GPa": 3.3, "highest_mode_gruneisen_parameter": 2.08, "least_gruneisen_parameter_of_modes_from_50_cm-1": 1.38, "modes": [{"frequency_cm-1": 135, "symmetry": "Eu", "allowed_in": "infrared", "gruneisen_parameter": 1.8, "slope_cm-1_per_GPa": 1.2, "kinetic_energy_and_motion": "Ni 53%, Co 25%, V 21%"}, {"frequency_cm-1": 165, "symmetry": "Eg", "allowed_in": "Raman", "gruneisen_parameter": 2.2, "slope_cm-1_per_GPa": 1.8, "kinetic_energy_and_motion": "Co 75%, V 25%"}, {"frequency_cm-1": 170, "symmetry": "Eu", "allowed_in": "infrared", "gruneisen_parameter": 1.83, "slope_cm-1_per_GPa": 1.6, "kinetic_energy_and_motion": "Ni 51%, V 45%"}, {"frequency_cm-1": 173, "symmetry": "A2u", "allowed_in": "infrared", "gruneisen_parameter": 2.03, "slope_cm-1_per_GPa": 1.7, "kinetic_energy_and_motion": "V 74%, Ni 19%"}, {"frequency_cm-1": 178, "symmetry": "A1u", "allowed_in": "neither Raman nor infrared", "gruneisen_parameter": 1.38, "slope_cm-1_per_GPa": 1.2, "kinetic_energy_and_motion": "Ni 65%, Co 35%"}, {"frequency_cm-1": 180, "symmetry": "A2g", "allowed_in": "neither Raman nor infrared", "gruneisen_parameter": 1.67, "slope_cm-1_per_GPa": 1.5, "kinetic_energy_and_motion": "Co 100%"}, {"frequency_cm-1": 184, "symmetry": "Eg", "allowed_in": "Raman", "gruneisen_parameter": 1.72, "slope_cm-1_per_GPa": 1.6, "kinetic_energy_and_motion": "Co 51%, V 49%"}, {"frequency_cm-1": 188, "symmetry": "Eu", "allowed_in": "infrared", "gruneisen_parameter": 1.78, "slope_cm-1_per_GPa": 1.7, "kinetic_energy_and_motion": "Ni 53%, Co 41%"}, {"frequency_cm-1": 212, "symmetry": "Eg", "allowed_in": "Raman", "gruneisen_parameter": 1.84, "slope_cm-1_per_GPa": 1.9, "kinetic_energy_and_motion": "Co 98%"}, {"frequency_cm-1": 213, "symmetry": "A1g", "allowed_in": "Raman", "gruneisen_parameter": 2.06, "slope_cm-1_per_GPa": 2.2, "kinetic_energy_and_motion": "V 69%, Co 31%"}, {"frequency_cm-1": 227, "symmetry": "A1u", "allowed_in": "neither Raman nor infrared", "gruneisen_parameter": 2.0, "slope_cm-1_per_GPa": 2.3, "kinetic_energy_and_motion": "Co 65%, Ni 35%"}, {"frequency_cm-1": 229, "symmetry": "A2u", "allowed_in": "infrared", "gruneisen_parameter": 1.73, "slope_cm-1_per_GPa": 2.0, "kinetic_energy_and_motion": "V 66%, Co 31%"}, {"frequency_cm-1": 232, "symmetry": "Eu", "allowed_in": "infrared", "gruneisen_parameter": 1.79, "slope_cm-1_per_GPa": 2.1, "kinetic_energy_and_motion": "Co 44%, V 33%, Ni 23%"}, {"frequency_cm-1": 250, "symmetry": "Eu", "allowed_in": "infrared", "gruneisen_parameter": 1.82, "slope_cm-1_per_GPa": 2.2, "kinetic_energy_and_motion": "V 42%, Co 37%, Ni 21%"}, {"frequency_cm-1": 258, "symmetry": "A2u", "allowed_in": "infrared", "gruneisen_parameter": 2.63, "slope_cm-1_per_GPa": 3.4, "kinetic_energy_and_motion": "Ni 57%, V 30%"}, {"frequency_cm-1": 273, "symmetry": "A2u", "allowed_in": "infrared", "gruneisen_parameter": 2.18, "slope_cm-1_per_GPa": 2.9, "kinetic_energy_and_motion": "Ni 69%, Co 29%"}, {"frequency_cm-1": 283, "symmetry": "Eg", "allowed_in": "Raman", "gruneisen_parameter": 2.04, "slope_cm-1_per_GPa": 2.9, "kinetic_energy_and_motion": "Co 76%, V 24%"}, {"frequency_cm-1": 285, "symmetry": "Eu", "allowed_in": "infrared", "gruneisen_parameter": 2.19, "slope_cm-1_per_GPa": 3.1, "kinetic_energy_and_motion": "Ni 56%, Co 29%, V 15%"}, {"frequency_cm-1": 290, "symmetry": "A1g", "allowed_in": "Raman", "gruneisen_parameter": 2.33, "slope_cm-1_per_GPa": 3.4, "kinetic_energy_and_motion": "Co 87%"}, {"frequency_cm-1": 292, "symmetry": "Eu", "allowed_in": "infrared", "gruneisen_parameter": 2.01, "slope_cm-1_per_GPa": 2.9, "kinetic_energy_and_motion": "Co 67%, V 17%, Ni 16%"}, {"frequency_cm-1": 300, "symmetry": "A1g", "allowed_in": "Raman", "gruneisen_parameter": 2.06, "slope_cm-1_per_GPa": 3.1, "kinetic_energy_and_motion": "Co 81%, V 19%"}, {"frequency_cm-1": 318, "symmetry": "A2u", "allowed_in": "infrared", "gruneisen_parameter": 2.08, "slope_cm-1_per_GPa": 3.3, "kinetic_energy_and_motion": "Co 69%, Ni 26%"}], "bulk_modulus_GPa": 202, "percent_change_of_axes_for_1_percent_of_volume": {"a": 0.31, "c": 0.39}}, "ground_state": {"method": "r²SCAN", "program": "dft", "energy_above_hull_meV_per_atom": 14, "magnetic_order": "ferrimagnetic"}, "notes_on_the_results": {"notes": ["If it's really a metal, free electrons largely hide the infrared lines.", "A separate calculation of its harmonic spectrum, by frozen waves, found no imaginary mode at its own wavevectors."]}, "run_times": {"this_property": ["r²SCAN relaxation in a fixed cell, 5 runs (12 atoms, 700 k-points, spin-polarised): from 18 s (1 step) to 30 s (3 steps) on 16 vCPUs (AMD EPYC), summing to 2.2 min.", "r²SCAN finite-difference Γ-point phonons with their ground state, 3 runs (12 atoms, 700 k-points, spin-polarised): 16 to 18 min each on 16 vCPUs (AMD EPYC), summing to 50 min.", "Together these used 14 vCPU-hours."]}}